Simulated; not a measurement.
{"formula": "CsAgZn2Cl6", "space_group": "C2/c", "property": "Bader charges", "method": {"name": "r²SCAN+rVV10, with Bader's analysis of the density", "program": "our DFT code", "known_error": "In our tests on over 100 crystals, our DFT code's and VASP's mean charges of an element differed by 0.01 e in the median, and by about 0.3 e at most, in perchlorates, where our DFT code's match a calculation with all the electrons."}, "notes": ["A Bader charge is not an oxidation state: in a salt it's usually smaller, and in an alloy it also counts how the atoms share the space.", "Our own script averages the atoms' charges, and gives any maximum of the density on a bond between two like atoms of a non-metal or metalloid to those atoms.", "The remaining notes are on the crystal's structure and ground state.", "r²SCAN+rVV10 puts Cu's and Ag's filled d levels too high, so such a compound's gap is typically 1 to 2 eV too narrow, and can close."], "values": {"mean_charges_e": {"Cs": 0.88, "Ag": 0.63, "Zn": 1.18, "Cl": -0.65}, "mean_basin_volumes_Å3": {"Cs": 36.8, "Ag": 20.5, "Zn": 12.5, "Cl": 31.2}}, "structure": {"cell": {"a": 13.225, "b": 12.185, "c": 6.973, "beta": 105.64}, "sites": [["Cs", "4e", 0, 0.2014, 0.25], ["Ag", "4e", 0, 0.6123, 0.25], ["Zn", "8f", 0.2185, 0.0916, 0.7924], ["Cl", "8f", 0.1097, 0.4352, 0.1307], ["Cl", "8f", 0.1373, 0.0206, 0.0187], ["Cl", "8f", 0.1649, 0.2636, 0.7155]], "relaxed_in": "r²SCAN+rVV10", "starting_structure": "a calculated one from the Alexandria database"}, "ground_state": {"method": "r²SCAN+rVV10", "program": "our DFT code", "energy_above_hull_meV_per_atom": 24, "magnetic_order": "none"}, "run_times": {"this_property": ["Our DFT code, r²SCAN+rVV10 single point with Bader charges (20 atoms, 75 k-points): 36 s on 16 vCPUs (Intel Xeon)."]}}